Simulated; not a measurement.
{"material": "amorphous Y₀.₇Nb₀.₃O₁.₈ on 4H-SiC", "family": "amorphous insulators on GaN and silicon carbide", "design": {"channel": "4H-SiC", "host": "Y", "guest": "Nb", "share": 0.3, "nitrogen": 0}, "what": "one periodic stack of amorphous Y₀.₇Nb₀.₃O₁.₈ and 4H-SiC(0001), with two interfaces", "formula": "Nb10Y24C120H24O73Si120", "method": "Quenched from the melt with the learned potential PET-MAD, and partly relaxed in r²SCAN with the channel's inner planes held. The barriers use this stack's line-up, HSE06 edges for the channel, and dielectric-dependent PBE0 edges for the vibrating glass. The channel is two mirrored halves, whose backs are capped with hydrogen and face each other across a gap.", "check_against_measurements": {"summary": "Barriers for holes were compared with 18 photoemission values from three groups, mostly of simple oxides on GaN. A change of insulator within one group's values was 0.63 eV off, against 1.03 eV for predicting no change, but among the metal oxides alone it was hardly better than predicting no change. Barriers for electrons failed the same check (1.6 eV off, no better than no change), and oxynitrides, the interface's own dipole and the other properties are unchecked.", "properties": {"barrier for holes": {"bar": "missed, with an error in a change of 0.63 eV, where 0.5 was allowed and predicting no change gives 1.03", "least_change_taken_as_resolved": "0.65 eV"}}, "failed": {"barrier for electrons": "an error in a change of 1.63 eV, against a bar of 0.50 and 1.60 for predicting no change"}}, "known_limit": "Against 12 measured cases on GaN and SiC, ten of this method's conduction edges were within about 0.8 eV, as often high as low. MgO's was about 3 eV too low, and that of an oxide of Al and Ti 1.5 eV too high. So a change in the barrier for electrons between insulators was no better than predicting none.", "caveats": ["By our own rule, a cell is partly crystallised if its cations' strongest Bragg peak is over half a perfect crystal's. Glassy ones have 0.15 to 0.4 of it, and some lie between.", "The hybrid's gaps of these glasses can miss those of real films by about 2 eV either way. Silica's is 9.9 eV against a measured 8.9 (Afanas'ev and Stesmans, 2000), and MgO's barriers on GaN are 2.3 eV for holes and 0.1 for electrons, against a measured 1.2 and 2.8 (Supardan and colleagues, 2019)."], "quench_ps": 13.8, "partly_crystallised": false, "strongest_bragg_peak_of_the_cations": 0.311, "barriers_ev": {"electrons": -0.238, "holes": 2.516}, "r2scan_gap_at_one_k_point_ev": 1.879, "largest_force_left_ev_angstrom": 0.117, "structure_from_learned_potential": {"lattice_angstrom": [[9.228, 5.328, 0.0], [-9.228, 5.328, 0.0], [0.0, 0.0, 44.839]], "sites_fractional": [["Si", 0.9983, 0.5007, 0.6122], ["Si", 0.1578, 0.8319, 0.6101], ["Si", 0.0043, 0.0054, 0.6112], ["Si", 0.1652, 0.3352, 0.6135], ["Si", 0.3283, 0.6678, 0.6107], ["Si", 0.3367, 0.1694, 0.6114], ["Si", 0.4967, 0.5035, 0.6126], ["Si", 0.6616, 0.8338, 0.6108], ["Si", 0.4981, 0.0021, 0.6116], ["Si", 0.6672, 0.3327, 0.6132], ["Si", 0.8275, 0.6641, 0.6126], ["Si", 0.8361, 0.169, 0.612], ["C", 0.1637, 0.667, 0.5969], ["C", 0.331, 0.9998, 0.5973], ["C", 0.1692, 0.1713, 0.5976], ["C", 0.3306, 0.5013, 0.5982], ["C", 0.4965, 0.8344, 0.5973], ["C", 0.5028, 0.3384, 0.5984], ["C", 0.6632, 0.6674, 0.5977], ["C", 0.8326, 0.9999, 0.5981], ["C", 0.6665, 0.1673, 0.5979], ["C", 0.8312, 0.5001, 0.5983], ["C", 0.9926, 0.8331, 0.5971], ["C", 0.0008, 0.3349, 0.5977], ["Si", 0.1661, 0.6663, 0.555], ["Si", 0.3331, 0.0001, 0.5552], ["Si", 0.1671, 0.1678, 0.5554], ["Si", 0.3325, 0.4997, 0.5555], ["Si", 0.4992, 0.8336, 0.555], ["Si", 0.5009, 0.3347, 0.5557], ["Si", 0.6661, 0.6666, 0.5554], ["Si", 0.8332, 0.9998, 0.5554], ["Si", 0.6667, 0.1672, 0.5555], ["Si", 0.8327, 0.4998, 0.5557], ["Si", 0.9981, 0.833, 0.5551], ["Si", 0.0004, 0.3336, 0.5556], ["C", 0.1667, 0.5, 0.5411], ["C", 0.3333, 0.8333, 0.5411], ["C", 0.1667, 1.0, 0.5411], ["C", 0.3333, 0.3333, 0.5411], ["C", 0.5, 0.6667, 0.5411], ["C", 0.5, 0.1667, 0.5411], ["C", 0.6667, 0.5, 0.5411], ["C", 0.8333, 0.8333, 0.5411], ["C", 0.6667, 1.0, 0.5411], ["C", 0.8333, 0.3333, 0.5411], ["C", 0.0, 0.6667, 0.5411], ["C", 0.0, 0.1667, 0.5411], ["Si", 0.1667, 0.5, 0.4989], ["Si", 0.3333, 0.8333, 0.4989], ["Si", 0.1667, 1.0, 0.4989], ["Si", 0.3333, 0.3333, 0.4989], ["Si", 0.5, 0.6667, 0.4989], ["Si", 0.5, 0.1667, 0.4989], ["Si", 0.6667, 0.5, 0.4989], ["Si", 0.8333, 0.8333, 0.4989], ["Si", 0.6667, 1.0, 0.4989], ["Si", 0.8333, 0.3333, 0.4989], ["Si", 0.0, 0.6667, 0.4989], ["Si", 0.0, 0.1667, 0.4989], ["C", 0.1667, 0.6667, 0.4848], ["C", 0.3333, 0.0, 0.4848], ["C", 0.1667, 0.1667, 0.4848], ["C", 0.3333, 0.5, 0.4848], ["C", 0.5, 0.8333, 0.4848], ["C", 0.5, 0.3333, 0.4848], ["C", 0.6667, 0.6667, 0.4848], ["C", 0.8333, 0.0, 0.4848], ["C", 0.6667, 0.1667, 0.4848], ["C", 0.8333, 0.5, 0.4848], ["C", 0.0, 0.8333, 0.4848], ["C", 0.0, 0.3333, 0.4848], ["Si", 0.1667, 0.6667, 0.4427], ["Si", 0.3333, 0.0, 0.4427], ["Si", 0.1667, 0.1667, 0.4427], ["Si", 0.3333, 0.5, 0.4427], ["Si", 0.5, 0.8333, 0.4427], ["Si", 0.5, 0.3333, 0.4427], ["Si", 0.6667, 0.6667, 0.4427], ["Si", 0.8333, 0.0, 0.4427], ["Si", 0.6667, 0.1667, 0.4427], ["Si", 0.8333, 0.5, 0.4427], ["Si", 0.0, 0.8333, 0.4427], ["Si", 0.0, 0.3333, 0.4427], ["C", 1.0, 0.5, 0.4288], ["C", 0.1667, 0.8333, 0.4288], ["C", 0.0, 0.0, 0.4288], ["C", 0.1667, 0.3333, 0.4288], ["C", 0.3333, 0.6667, 0.4288], ["C", 0.3333, 0.1667, 0.4288], ["C", 0.5, 0.5, 0.4288], ["C", 0.6667, 0.8333, 0.4288], ["C", 0.5, 1.0, 0.4288], ["C", 0.6667, 0.3333, 0.4288], ["C", 0.8333, 0.6667, 0.4288], ["C", 0.8333, 0.1667, 0.4288], ["Si", 1.0, 0.5, 0.3866], ["Si", 0.1667, 0.8333, 0.3866], ["Si", 0.0, 0.0, 0.3866], ["Si", 0.1667, 0.3333, 0.3866], ["Si", 0.3333, 0.6667, 0.3866], ["Si", 0.3333, 0.1667, 0.3866], ["Si", 0.5, 0.5, 0.3866], ["Si", 0.6667, 0.8333, 0.3866], ["Si", 0.5, 1.0, 0.3866], ["Si", 0.6667, 0.3333, 0.3866], ["Si", 0.8333, 0.6667, 0.3866], ["Si", 0.8333, 0.1667, 0.3866], ["C", 0.1667, 0.6667, 0.3725], ["C", 0.3333, 0.0, 0.3725], ["C", 0.1667, 0.1667, 0.3725], ["C", 0.3333, 0.5, 0.3725], ["C", 0.5, 0.8333, 0.3725], ["C", 0.5, 0.3333, 0.3725], ["C", 0.6667, 0.6667, 0.3725], ["C", 0.8333, 0.0, 0.3725], ["C", 0.6667, 0.1667, 0.3725], ["C", 0.8333, 0.5, 0.3725], ["C", 0.0, 0.8333, 0.3725], ["C", 0.0, 0.3333, 0.3725], ["H", 0.1667, 0.6667, 0.3486], ["H", 0.3333, 0.0, 0.3486], ["H", 0.1667, 0.1667, 0.3486], ["H", 0.3333, 0.5, 0.3486], ["H", 0.5, 0.8333, 0.3486], ["H", 0.5, 0.3333, 0.3486], ["H", 0.6667, 0.6667, 0.3486], ["H", 0.8333, 0.0, 0.3486], ["H", 0.6667, 0.1667, 0.3486], ["H", 0.8333, 0.5, 0.3486], ["H", 0.0, 0.8333, 0.3486], ["H", 0.0, 0.3333, 0.3486], ["Si", 0.0018, 0.5029, 0.9999], ["Si", 0.1679, 0.8342, 0.0006], ["Si", 0.0037, 0.001, 0.9993], ["Si", 0.169, 0.3372, 0.0002], ["Si", 0.3358, 0.6719, 0.9989], ["Si", 0.3334, 0.1713, 0.9995], ["Si", 0.5063, 0.5095, 0.9997], ["Si", 0.6675, 0.8369, 0.9999], ["Si", 0.5056, 0.0078, 0.9994], ["Si", 0.6749, 0.3347, 0.0006], ["Si", 0.8352, 0.6726, 0.0004], ["Si", 0.8384, 0.171, 0.0012], ["C", 0.1694, 0.6692, 0.0141], ["C", 0.3354, 0.004, 0.013], ["C", 0.1674, 0.1693, 0.0141], ["C", 0.3372, 0.5049, 0.0133], ["C", 0.5016, 0.8381, 0.0135], ["C", 0.505, 0.338, 0.0125], ["C", 0.6699, 0.6722, 0.0145], ["C", 0.8365, 0.0021, 0.0132], ["C", 0.6711, 0.1694, 0.0149], ["C", 0.8355, 0.5049, 0.0138], ["C", 0.0024, 0.8356, 0.0145], ["C", 0.0031, 0.337, 0.0146], ["Si", 0.1673, 0.667, 0.056], ["Si", 0.3336, 0.0006, 0.0557], ["Si", 0.1665, 0.1669, 0.056], ["Si", 0.334, 0.501, 0.0558], ["Si", 0.5, 0.834, 0.0558], ["Si", 0.5008, 0.3342, 0.0556], ["Si", 0.667, 0.6675, 0.0563], ["Si", 0.8339, 0.0002, 0.0558], ["Si", 0.6673, 0.1669, 0.0565], ["Si", 0.8337, 0.5009, 0.0561], ["Si", 0.0003, 0.8337, 0.0563], ["Si", 0.0006, 0.334, 0.0563], ["C", 0.1667, 0.5, 0.0701], ["C", 0.3333, 0.8333, 0.0701], ["C", 0.1667, 1.0, 0.0701], ["C", 0.3333, 0.3333, 0.0701], ["C", 0.5, 0.6667, 0.0701], ["C", 0.5, 0.1667, 0.0701], ["C", 0.6667, 0.5, 0.0701], ["C", 0.8333, 0.8333, 0.0701], ["C", 0.6667, 1.0, 0.0701], ["C", 0.8333, 0.3333, 0.0701], ["C", 0.0, 0.6667, 0.0701], ["C", 0.0, 0.1667, 0.0701], ["Si", 0.1667, 0.5, 0.1123], ["Si", 0.3333, 0.8333, 0.1123], ["Si", 0.1667, 1.0, 0.1123], ["Si", 0.3333, 0.3333, 0.1123], ["Si", 0.5, 0.6667, 0.1123], ["Si", 0.5, 0.1667, 0.1123], ["Si", 0.6667, 0.5, 0.1123], ["Si", 0.8333, 0.8333, 0.1123], ["Si", 0.6667, 1.0, 0.1123], ["Si", 0.8333, 0.3333, 0.1123], ["Si", 0.0, 0.6667, 0.1123], ["Si", 0.0, 0.1667, 0.1123], ["C", 0.1667, 0.6667, 0.1264], ["C", 0.3333, 0.0, 0.1264], ["C", 0.1667, 0.1667, 0.1264], ["C", 0.3333, 0.5, 0.1264], ["C", 0.5, 0.8333, 0.1264], ["C", 0.5, 0.3333, 0.1264], ["C", 0.6667, 0.6667, 0.1264], ["C", 0.8333, 0.0, 0.1264], ["C", 0.6667, 0.1667, 0.1264], ["C", 0.8333, 0.5, 0.1264], ["C", 0.0, 0.8333, 0.1264], ["C", 0.0, 0.3333, 0.1264], ["Si", 0.1667, 0.6667, 0.1685], ["Si", 0.3333, 0.0, 0.1685], ["Si", 0.1667, 0.1667, 0.1685], ["Si", 0.3333, 0.5, 0.1685], ["Si", 0.5, 0.8333, 0.1685], ["Si", 0.5, 0.3333, 0.1685], ["Si", 0.6667, 0.6667, 0.1685], ["Si", 0.8333, 0.0, 0.1685], ["Si", 0.6667, 0.1667, 0.1685], ["Si", 0.8333, 0.5, 0.1685], ["Si", 0.0, 0.8333, 0.1685], ["Si", 0.0, 0.3333, 0.1685], ["C", 1.0, 0.5, 0.1824], ["C", 0.1667, 0.8333, 0.1824], ["C", 0.0, 0.0, 0.1824], ["C", 0.1667, 0.3333, 0.1824], ["C", 0.3333, 0.6667, 0.1824], ["C", 0.3333, 0.1667, 0.1824], ["C", 0.5, 0.5, 0.1824], ["C", 0.6667, 0.8333, 0.1824], ["C", 0.5, 1.0, 0.1824], ["C", 0.6667, 0.3333, 0.1824], ["C", 0.8333, 0.6667, 0.1824], ["C", 0.8333, 0.1667, 0.1824], ["Si", 1.0, 0.5, 0.2246], ["Si", 0.1667, 0.8333, 0.2246], ["Si", 0.0, 0.0, 0.2246], ["Si", 0.1667, 0.3333, 0.2246], ["Si", 0.3333, 0.6667, 0.2246], ["Si", 0.3333, 0.1667, 0.2246], ["Si", 0.5, 0.5, 0.2246], ["Si", 0.6667, 0.8333, 0.2246], ["Si", 0.5, 1.0, 0.2246], ["Si", 0.6667, 0.3333, 0.2246], ["Si", 0.8333, 0.6667, 0.2246], ["Si", 0.8333, 0.1667, 0.2246], ["C", 0.1667, 0.6667, 0.2387], ["C", 0.3333, 0.0, 0.2387], ["C", 0.1667, 0.1667, 0.2387], ["C", 0.3333, 0.5, 0.2387], ["C", 0.5, 0.8333, 0.2387], ["C", 0.5, 0.3333, 0.2387], ["C", 0.6667, 0.6667, 0.2387], ["C", 0.8333, 0.0, 0.2387], ["C", 0.6667, 0.1667, 0.2387], ["C", 0.8333, 0.5, 0.2387], ["C", 0.0, 0.8333, 0.2387], ["C", 0.0, 0.3333, 0.2387], ["H", 0.1667, 0.6667, 0.2625], ["H", 0.3333, 0.0, 0.2625], ["H", 0.1667, 0.1667, 0.2625], ["H", 0.3333, 0.5, 0.2625], ["H", 0.5, 0.8333, 0.2625], ["H", 0.5, 0.3333, 0.2625], ["H", 0.6667, 0.6667, 0.2625], ["H", 0.8333, 0.0, 0.2625], ["H", 0.6667, 0.1667, 0.2625], ["H", 0.8333, 0.5, 0.2625], ["H", 0.0, 0.8333, 0.2625], ["H", 0.0, 0.3333, 0.2625], ["Y", 0.017, 0.7358, 0.7358], ["O", 0.8072, 0.6551, 0.6495], ["O", 0.2428, 0.8856, 0.7573], ["O", 0.019, 0.0184, 0.6481], ["O", 0.2961, 0.7409, 0.8047], ["Nb", 0.9165, 0.1613, 0.7342], ["O", 0.6606, 0.5409, 0.9107], ["O", 0.8364, 0.6905, 0.9633], ["O", 0.4201, 0.9913, 0.8895], ["Y", 0.2937, 0.8705, 0.676], ["O", 0.2688, 0.6925, 0.9022], ["O", 0.7241, 0.8338, 0.8206], ["O", 0.0636, 0.2864, 0.8159], ["O", 0.0281, 0.9098, 0.8165], ["Y", 0.0994, 0.4612, 0.6836], ["O", 0.6586, 0.8266, 0.9634], ["O", 0.1094, 0.2501, 0.7195], ["O", 0.5864, 0.5275, 0.8165], ["O", 0.1468, 0.3337, 0.9035], ["O", 0.1793, 0.8084, 0.8514], ["O", 0.8408, 0.2384, 0.7665], ["O", 0.1592, 0.6795, 0.7083], ["O", 0.6683, 0.3248, 0.6505], ["Y", 0.8451, 0.8509, 0.6733], ["O", 0.5533, 0.8387, 0.7613], ["O", 0.8391, 0.1791, 0.9645], ["O", 0.6574, 0.3485, 0.7758], ["O", 0.003, 0.5019, 0.648], ["Y", 0.7205, 0.793, 0.7431], ["Nb", 0.2894, 0.7215, 0.861], ["Y", 0.3984, 0.1299, 0.738], ["Y", 0.1478, 0.4989, 0.9329], ["O", 0.5189, 0.0235, 0.9632], ["Y", 0.3343, 0.7279, 0.7431], ["O", 0.8461, 0.8351, 0.9121], ["Y", 0.8018, 0.4764, 0.8788], ["O", 0.6354, 0.6805, 0.6979], ["O", 0.1685, 0.3381, 0.6506], ["Nb", 0.3487, 0.4172, 0.7414], ["O", 0.907, 0.4167, 0.8416], ["Nb", 0.672, 0.7009, 0.9313], ["O", 0.4987, 0.002, 0.6486], ["Nb", 0.7914, 0.3843, 0.7435], ["O", 0.629, 0.2688, 0.9063], ["O", 0.8958, 0.3211, 0.7119], ["Nb", 0.0123, 0.811, 0.9353], ["O", 0.3371, 0.5454, 0.7049], ["Nb", 0.7663, 0.6865, 0.8136], ["O", 0.4727, 0.8338, 0.6992], ["Y", 0.1132, 0.4996, 0.8002], ["Y", 0.0233, 0.3036, 0.8638], ["O", 0.9534, 0.0525, 0.8635], ["O", 0.4834, 0.0779, 0.8003], ["O", 0.2593, 0.0201, 0.7027], ["O", 0.2006, 0.5313, 0.8492], ["Nb", 0.4425, 0.1609, 0.8751], ["Y", 0.6842, 0.142, 0.6784], ["O", 0.9981, 0.4988, 0.9643], ["Y", 0.0277, 0.8841, 0.866], ["O", 0.1689, 0.3398, 0.9639], ["O", 0.4065, 0.3271, 0.7095], ["Nb", 0.7557, 0.2235, 0.9313], ["Y", 0.1597, 0.1743, 0.9306], ["O", 0.2397, 0.4988, 0.7613], ["O", 0.6033, 0.2974, 0.8485], ["O", 0.6161, 0.2294, 0.7184], ["O", 0.5226, 0.5573, 0.7522], ["O", 0.5273, 0.5291, 0.9629], ["O", 0.1525, 0.8234, 0.9637], ["Y", 0.4679, 0.2977, 0.8076], ["O", 0.4887, 0.8191, 0.8531], ["O", 0.9225, 0.8507, 0.7166], ["O", 0.6861, 0.3235, 0.9637], ["O", 0.3331, 0.6767, 0.9623], ["O", 0.8428, 0.1686, 0.6481], ["O", 0.3658, 0.2403, 0.9015], ["O", 0.9073, 0.3583, 0.9072], ["O", 0.978, 0.6731, 0.9072], ["Y", 0.9428, 0.0572, 0.8108], ["O", 0.4947, 0.5193, 0.6499], ["Y", 0.6297, 0.4616, 0.6811], ["O", 0.1352, 0.8224, 0.6455], ["O", 0.5637, 0.749, 0.9067], ["Y", 0.7432, 0.2574, 0.8122], ["O", 0.6948, 0.0499, 0.911], ["O", 0.9657, 0.5294, 0.7653], ["O", 0.7871, 0.0234, 0.7078], ["O", 0.329, 0.2588, 0.7679], ["Nb", 0.4812, 0.6866, 0.6772], ["Y", 0.5235, 0.3471, 0.938], ["O", 0.7417, 0.077, 0.8327], ["Y", 0.2059, 0.1757, 0.6785], ["O", 0.3308, 0.6719, 0.6485], ["Y", 0.7163, 0.9281, 0.8723], ["O", 0.6456, 0.8256, 0.6483], ["O", 0.8935, 0.0212, 0.763], ["O", 0.1312, 0.9682, 0.9106], ["O", 0.8019, 0.5307, 0.7184], ["O", 0.0133, 0.9927, 0.9629], ["O", 0.3139, 0.1206, 0.8421], ["Y", 0.5419, 0.898, 0.8057], ["O", 0.3311, 0.1861, 0.9633], ["Y", 0.2389, 0.9199, 0.8059], ["Y", 0.459, 0.8637, 0.9289], ["O", 0.3493, 0.1752, 0.6473], ["O", 0.8419, 0.6696, 0.8512], ["O", 0.8304, 0.7084, 0.7742]]}, "structure_after_r2scan": {"lattice_angstrom": [[9.228, 5.328, 0.0], [-9.228, 5.328, 0.0], [0.0, 0.0, 44.839]], "sites_fractional": [["Si", 0.9989, 0.4995, 0.6119], ["Si", 0.1584, 0.8312, 0.6098], ["Si", 0.003, 0.0029, 0.6108], ["Si", 0.1644, 0.3326, 0.6129], ["Si", 0.3283, 0.6658, 0.6101], ["Si", 0.3363, 0.1684, 0.6109], ["Si", 0.4964, 0.5015, 0.6119], ["Si", 0.6609, 0.8318, 0.6107], ["Si", 0.4966, 0.9996, 0.6113], ["Si", 0.6668, 0.3305, 0.6127], ["Si", 0.8272, 0.6617, 0.612], ["Si", 0.8352, 0.1675, 0.6118], ["C", 0.1639, 0.6662, 0.5968], ["C", 0.3307, 0.999, 0.5971], ["C", 0.1682, 0.169, 0.5974], ["C", 0.3301, 0.4992, 0.5979], ["C", 0.4963, 0.8328, 0.5972], ["C", 0.5026, 0.3369, 0.5981], ["C", 0.6631, 0.6661, 0.5975], ["C", 0.8318, 0.9985, 0.5981], ["C", 0.6656, 0.1652, 0.5978], ["C", 0.8314, 0.4982, 0.5981], ["C", 0.9926, 0.8313, 0.5969], ["C", 0.0, 0.3333, 0.5975], ["Si", 0.1661, 0.6662, 0.5549], ["Si", 0.333, 0.9998, 0.5551], ["Si", 0.1669, 0.1673, 0.5553], ["Si", 0.3324, 0.4993, 0.5554], ["Si", 0.4992, 0.8332, 0.555], ["Si", 0.501, 0.3345, 0.5556], ["Si", 0.6661, 0.6664, 0.5553], ["Si", 0.833, 0.9995, 0.5554], ["Si", 0.6666, 0.1667, 0.5555], ["Si", 0.8328, 0.4994, 0.5556], ["Si", 0.998, 0.8326, 0.555], ["Si", 0.0002, 0.3333, 0.5555], ["C", 0.1667, 0.5, 0.5411], ["C", 0.3333, 0.8333, 0.5411], ["C", 0.1667, 1.0, 0.5411], ["C", 0.3333, 0.3333, 0.5411], ["C", 0.5, 0.6667, 0.5411], ["C", 0.5, 0.1667, 0.5411], ["C", 0.6667, 0.5, 0.5411], ["C", 0.8333, 0.8333, 0.5411], ["C", 0.6667, 1.0, 0.5411], ["C", 0.8333, 0.3333, 0.5411], ["C", 0.0, 0.6667, 0.5411], ["C", 0.0, 0.1667, 0.5411], ["Si", 0.1667, 0.5, 0.4989], ["Si", 0.3333, 0.8333, 0.4989], ["Si", 0.1667, 1.0, 0.4989], ["Si", 0.3333, 0.3333, 0.4989], ["Si", 0.5, 0.6667, 0.4989], ["Si", 0.5, 0.1667, 0.4989], ["Si", 0.6667, 0.5, 0.4989], ["Si", 0.8333, 0.8333, 0.4989], ["Si", 0.6667, 1.0, 0.4989], ["Si", 0.8333, 0.3333, 0.4989], ["Si", 0.0, 0.6667, 0.4989], ["Si", 0.0, 0.1667, 0.4989], ["C", 0.1667, 0.6667, 0.4848], ["C", 0.3333, 0.0, 0.4848], ["C", 0.1667, 0.1667, 0.4848], ["C", 0.3333, 0.5, 0.4848], ["C", 0.5, 0.8333, 0.4848], ["C", 0.5, 0.3333, 0.4848], ["C", 0.6667, 0.6667, 0.4848], ["C", 0.8333, 0.0, 0.4848], ["C", 0.6667, 0.1667, 0.4848], ["C", 0.8333, 0.5, 0.4848], ["C", 0.0, 0.8333, 0.4848], ["C", 0.0, 0.3333, 0.4848], ["Si", 0.1667, 0.6667, 0.4427], ["Si", 0.3333, 0.0, 0.4427], ["Si", 0.1667, 0.1667, 0.4427], ["Si", 0.3333, 0.5, 0.4427], ["Si", 0.5, 0.8333, 0.4427], ["Si", 0.5, 0.3333, 0.4427], ["Si", 0.6667, 0.6667, 0.4427], ["Si", 0.8333, 0.0, 0.4427], ["Si", 0.6667, 0.1667, 0.4427], ["Si", 0.8333, 0.5, 0.4427], ["Si", 0.0, 0.8333, 0.4427], ["Si", 0.0, 0.3333, 0.4427], ["C", 1.0, 0.5, 0.4288], ["C", 0.1667, 0.8333, 0.4288], ["C", 0.0, 0.0, 0.4288], ["C", 0.1667, 0.3333, 0.4288], ["C", 0.3333, 0.6667, 0.4288], ["C", 0.3333, 0.1667, 0.4288], ["C", 0.5, 0.5, 0.4288], ["C", 0.6667, 0.8333, 0.4288], ["C", 0.5, 1.0, 0.4288], ["C", 0.6667, 0.3333, 0.4288], ["C", 0.8333, 0.6667, 0.4288], ["C", 0.8333, 0.1667, 0.4288], ["Si", 1.0, 0.5, 0.3866], ["Si", 0.1667, 0.8333, 0.3866], ["Si", 0.0, 0.0, 0.3866], ["Si", 0.1667, 0.3333, 0.3866], ["Si", 0.3333, 0.6667, 0.3866], ["Si", 0.3333, 0.1667, 0.3866], ["Si", 0.5, 0.5, 0.3866], ["Si", 0.6667, 0.8333, 0.3866], ["Si", 0.5, 1.0, 0.3866], ["Si", 0.6667, 0.3333, 0.3866], ["Si", 0.8333, 0.6667, 0.3866], ["Si", 0.8333, 0.1667, 0.3866], ["C", 0.1667, 0.6667, 0.3725], ["C", 0.3333, 0.0, 0.3725], ["C", 0.1667, 0.1667, 0.3725], ["C", 0.3333, 0.5, 0.3725], ["C", 0.5, 0.8333, 0.3725], ["C", 0.5, 0.3333, 0.3725], ["C", 0.6667, 0.6667, 0.3725], ["C", 0.8333, 0.0, 0.3725], ["C", 0.6667, 0.1667, 0.3725], ["C", 0.8333, 0.5, 0.3725], ["C", 0.0, 0.8333, 0.3725], ["C", 0.0, 0.3333, 0.3725], ["H", 0.1667, 0.6667, 0.3486], ["H", 0.3333, 0.0, 0.3486], ["H", 0.1667, 0.1667, 0.3486], ["H", 0.3333, 0.5, 0.3486], ["H", 0.5, 0.8333, 0.3486], ["H", 0.5, 0.3333, 0.3486], ["H", 0.6667, 0.6667, 0.3486], ["H", 0.8333, 0.0, 0.3486], ["H", 0.6667, 0.1667, 0.3486], ["H", 0.8333, 0.5, 0.3486], ["H", 0.0, 0.8333, 0.3486], ["H", 0.0, 0.3333, 0.3486], ["Si", 0.001, 0.5009, 0.9998], ["Si", 0.1674, 0.8317, 0.0005], ["Si", 0.0023, 0.9977, 0.999], ["Si", 0.1681, 0.3343, 0.0001], ["Si", 0.3341, 0.6684, 0.999], ["Si", 0.3319, 0.168, 0.9994], ["Si", 0.505, 0.506, 0.9995], ["Si", 0.6656, 0.8337, 0.9994], ["Si", 0.5052, 0.0055, 0.9989], ["Si", 0.6741, 0.3322, 0.0003], ["Si", 0.8342, 0.6697, 0.0003], ["Si", 0.8379, 0.1685, 0.001], ["C", 0.1684, 0.667, 0.014], ["C", 0.3351, 0.0017, 0.0126], ["C", 0.1663, 0.1665, 0.0138], ["C", 0.3364, 0.502, 0.0132], ["C", 0.5006, 0.8358, 0.0131], ["C", 0.5039, 0.3351, 0.0123], ["C", 0.6688, 0.6697, 0.0142], ["C", 0.8353, 0.9993, 0.0128], ["C", 0.6705, 0.1672, 0.0146], ["C", 0.8346, 0.5026, 0.0135], ["C", 0.0017, 0.8331, 0.0142], ["C", 0.0025, 0.335, 0.0144], ["Si", 0.167, 0.6665, 0.056], ["Si", 0.3335, 0.0, 0.0556], ["Si", 0.1661, 0.1662, 0.0559], ["Si", 0.3339, 0.5005, 0.0557], ["Si", 0.4998, 0.8337, 0.0556], ["Si", 0.5007, 0.3338, 0.0555], ["Si", 0.6669, 0.6672, 0.0562], ["Si", 0.8337, 0.9997, 0.0557], ["Si", 0.6672, 0.1665, 0.0564], ["Si", 0.8335, 0.5005, 0.056], ["Si", 0.0002, 0.8332, 0.0562], ["Si", 0.0005, 0.3336, 0.0562], ["C", 0.1667, 0.5, 0.0701], ["C", 0.3333, 0.8333, 0.0701], ["C", 0.1667, 1.0, 0.0701], ["C", 0.3333, 0.3333, 0.0701], ["C", 0.5, 0.6667, 0.0701], ["C", 0.5, 0.1667, 0.0701], ["C", 0.6667, 0.5, 0.0701], ["C", 0.8333, 0.8333, 0.0701], ["C", 0.6667, 1.0, 0.0701], ["C", 0.8333, 0.3333, 0.0701], ["C", 0.0, 0.6667, 0.0701], ["C", 0.0, 0.1667, 0.0701], ["Si", 0.1667, 0.5, 0.1123], ["Si", 0.3333, 0.8333, 0.1123], ["Si", 0.1667, 1.0, 0.1123], ["Si", 0.3333, 0.3333, 0.1123], ["Si", 0.5, 0.6667, 0.1123], ["Si", 0.5, 0.1667, 0.1123], ["Si", 0.6667, 0.5, 0.1123], ["Si", 0.8333, 0.8333, 0.1123], ["Si", 0.6667, 1.0, 0.1123], ["Si", 0.8333, 0.3333, 0.1123], ["Si", 0.0, 0.6667, 0.1123], ["Si", 0.0, 0.1667, 0.1123], ["C", 0.1667, 0.6667, 0.1264], ["C", 0.3333, 0.0, 0.1264], ["C", 0.1667, 0.1667, 0.1264], ["C", 0.3333, 0.5, 0.1264], ["C", 0.5, 0.8333, 0.1264], ["C", 0.5, 0.3333, 0.1264], ["C", 0.6667, 0.6667, 0.1264], ["C", 0.8333, 0.0, 0.1264], ["C", 0.6667, 0.1667, 0.1264], ["C", 0.8333, 0.5, 0.1264], ["C", 0.0, 0.8333, 0.1264], ["C", 0.0, 0.3333, 0.1264], ["Si", 0.1667, 0.6667, 0.1685], ["Si", 0.3333, 0.0, 0.1685], ["Si", 0.1667, 0.1667, 0.1685], ["Si", 0.3333, 0.5, 0.1685], ["Si", 0.5, 0.8333, 0.1685], ["Si", 0.5, 0.3333, 0.1685], ["Si", 0.6667, 0.6667, 0.1685], ["Si", 0.8333, 0.0, 0.1685], ["Si", 0.6667, 0.1667, 0.1685], ["Si", 0.8333, 0.5, 0.1685], ["Si", 0.0, 0.8333, 0.1685], ["Si", 0.0, 0.3333, 0.1685], ["C", 1.0, 0.5, 0.1824], ["C", 0.1667, 0.8333, 0.1824], ["C", 0.0, 0.0, 0.1824], ["C", 0.1667, 0.3333, 0.1824], ["C", 0.3333, 0.6667, 0.1824], ["C", 0.3333, 0.1667, 0.1824], ["C", 0.5, 0.5, 0.1824], ["C", 0.6667, 0.8333, 0.1824], ["C", 0.5, 1.0, 0.1824], ["C", 0.6667, 0.3333, 0.1824], ["C", 0.8333, 0.6667, 0.1824], ["C", 0.8333, 0.1667, 0.1824], ["Si", 1.0, 0.5, 0.2246], ["Si", 0.1667, 0.8333, 0.2246], ["Si", 0.0, 0.0, 0.2246], ["Si", 0.1667, 0.3333, 0.2246], ["Si", 0.3333, 0.6667, 0.2246], ["Si", 0.3333, 0.1667, 0.2246], ["Si", 0.5, 0.5, 0.2246], ["Si", 0.6667, 0.8333, 0.2246], ["Si", 0.5, 1.0, 0.2246], ["Si", 0.6667, 0.3333, 0.2246], ["Si", 0.8333, 0.6667, 0.2246], ["Si", 0.8333, 0.1667, 0.2246], ["C", 0.1667, 0.6667, 0.2387], ["C", 0.3333, 0.0, 0.2387], ["C", 0.1667, 0.1667, 0.2387], ["C", 0.3333, 0.5, 0.2387], ["C", 0.5, 0.8333, 0.2387], ["C", 0.5, 0.3333, 0.2387], ["C", 0.6667, 0.6667, 0.2387], ["C", 0.8333, 0.0, 0.2387], ["C", 0.6667, 0.1667, 0.2387], ["C", 0.8333, 0.5, 0.2387], ["C", 0.0, 0.8333, 0.2387], ["C", 0.0, 0.3333, 0.2387], ["H", 0.1667, 0.6667, 0.2625], ["H", 0.3333, 0.0, 0.2625], ["H", 0.1667, 0.1667, 0.2625], ["H", 0.3333, 0.5, 0.2625], ["H", 0.5, 0.8333, 0.2625], ["H", 0.5, 0.3333, 0.2625], ["H", 0.6667, 0.6667, 0.2625], ["H", 0.8333, 0.0, 0.2625], ["H", 0.6667, 0.1667, 0.2625], ["H", 0.8333, 0.5, 0.2625], ["H", 0.0, 0.8333, 0.2625], ["H", 0.0, 0.3333, 0.2625], ["Y", 0.0133, 0.7218, 0.7358], ["O", 0.8056, 0.6507, 0.6489], ["O", 0.2402, 0.8747, 0.7565], ["O", 0.0152, 0.0127, 0.6477], ["O", 0.2935, 0.7285, 0.8024], ["Nb", 0.9142, 0.1501, 0.7342], ["O", 0.6571, 0.5309, 0.9103], ["O", 0.8341, 0.6857, 0.9629], ["O", 0.4149, 0.9762, 0.8886], ["Y", 0.2903, 0.8575, 0.6761], ["O", 0.2678, 0.6817, 0.9027], ["O", 0.7204, 0.8198, 0.8197], ["O", 0.0637, 0.2741, 0.816], ["O", 0.0219, 0.8932, 0.8163], ["Y", 0.0938, 0.4485, 0.6829], ["O", 0.6532, 0.8206, 0.9627], ["O", 0.1066, 0.2384, 0.7194], ["O", 0.5883, 0.517, 0.8154], ["O", 0.141, 0.3234, 0.9035], ["O", 0.1768, 0.7934, 0.8505], ["O", 0.8339, 0.2239, 0.7666], ["O", 0.1562, 0.6668, 0.708], ["O", 0.6672, 0.3207, 0.65], ["Y", 0.843, 0.8441, 0.6731], ["O", 0.5505, 0.8252, 0.7606], ["O", 0.8393, 0.1742, 0.964], ["O", 0.651, 0.3341, 0.7759], ["O", 0.0054, 0.5009, 0.6478], ["Y", 0.7184, 0.7806, 0.7429], ["Nb", 0.2877, 0.7099, 0.8618], ["Y", 0.3937, 0.1174, 0.7377], ["Y", 0.1438, 0.4894, 0.9335], ["O", 0.5213, 0.0218, 0.9624], ["Y", 0.3293, 0.7145, 0.7433], ["O", 0.8422, 0.8246, 0.9115], ["Y", 0.7968, 0.4636, 0.8791], ["O", 0.6344, 0.6727, 0.6974], ["O", 0.1666, 0.332, 0.65], ["Nb", 0.3439, 0.4033, 0.7408], ["O", 0.9009, 0.4006, 0.8417], ["Nb", 0.6695, 0.6909, 0.9315], ["O", 0.4943, 0.9964, 0.6482], ["Nb", 0.7855, 0.3693, 0.7436], ["O", 0.6206, 0.2531, 0.9061], ["O", 0.8924, 0.3091, 0.7121], ["Nb", 0.0116, 0.804, 0.9355], ["O", 0.3343, 0.5337, 0.7041], ["Nb", 0.7684, 0.6764, 0.8133], ["O", 0.4706, 0.8244, 0.6989], ["Y", 0.1097, 0.4863, 0.8002], ["Y", 0.0197, 0.2912, 0.8639], ["O", 0.9491, 0.0383, 0.863], ["O", 0.4799, 0.0634, 0.8003], ["O", 0.2585, 0.012, 0.7017], ["O", 0.1968, 0.5208, 0.8491], ["Nb", 0.4369, 0.1477, 0.8753], ["Y", 0.6792, 0.1312, 0.6779], ["O", 0.9969, 0.4976, 0.964], ["Y", 0.0262, 0.8701, 0.8661], ["O", 0.1676, 0.3343, 0.9637], ["O", 0.4035, 0.3167, 0.7089], ["Nb", 0.7493, 0.2117, 0.9316], ["Y", 0.156, 0.1662, 0.931], ["O", 0.2347, 0.484, 0.7609], ["O", 0.597, 0.2843, 0.8486], ["O", 0.6127, 0.215, 0.7188], ["O", 0.5185, 0.5439, 0.7513], ["O", 0.5257, 0.522, 0.9624], ["O", 0.1542, 0.8203, 0.9633], ["Y", 0.4626, 0.2864, 0.8076], ["O", 0.4853, 0.8041, 0.8524], ["O", 0.9197, 0.8367, 0.7161], ["O", 0.6846, 0.3196, 0.9632], ["O", 0.33, 0.6698, 0.9623], ["O", 0.8411, 0.1678, 0.6479], ["O", 0.3616, 0.231, 0.901], ["O", 0.9006, 0.348, 0.9075], ["O", 0.9771, 0.6676, 0.9068], ["Y", 0.9396, 0.0445, 0.8109], ["O", 0.4936, 0.5157, 0.6493], ["Y", 0.6271, 0.4554, 0.6803], ["O", 0.1381, 0.8245, 0.6453], ["O", 0.5592, 0.7358, 0.9066], ["Y", 0.7353, 0.242, 0.8125], ["O", 0.6936, 0.0409, 0.9104], ["O", 0.9612, 0.5155, 0.7653], ["O", 0.7891, 0.0143, 0.707], ["O", 0.3243, 0.2455, 0.7676], ["Nb", 0.4777, 0.6766, 0.6768], ["Y", 0.5189, 0.3373, 0.9378], ["O", 0.7389, 0.0623, 0.8319], ["Y", 0.2028, 0.1657, 0.6777], ["O", 0.3307, 0.668, 0.648], ["Y", 0.7127, 0.914, 0.8724], ["O", 0.6443, 0.8216, 0.6482], ["O", 0.891, 0.0089, 0.7627], ["O", 0.1275, 0.9606, 0.9104], ["O", 0.7971, 0.5153, 0.7182], ["O", 0.0099, 0.9862, 0.9624], ["O", 0.3087, 0.1059, 0.842], ["Y", 0.5388, 0.8829, 0.8051], ["O", 0.3279, 0.1788, 0.9629], ["Y", 0.2368, 0.9064, 0.8054], ["Y", 0.459, 0.853, 0.93], ["O", 0.3505, 0.1775, 0.6468], ["O", 0.8424, 0.6556, 0.8508], ["O", 0.8296, 0.6964, 0.7737]]}, "definitions": "The barrier for holes is the channel's valence edge less the insulator's, and that for electrons is the insulator's conduction edge less the channel's. By our own rule, the glass's valence edge passes over one filled level for every 20 anions, which in oxides usually puts it 0.2 to 0.7 eV under the highest, and with nitrogen can put it further. Its conduction edge passes over up to as many empty levels that are spread over fewer than ten atoms.", "run_times": ["r²SCAN and HSE06 on the channel's crystal (8 atoms): 8 s on 16 vCPUs (Intel Xeon).", "melt, quench and vibrations of the glass with PET-MAD, 6 runs (101 atoms): 1,978 to 2,831 s each on 4 vCPUs (AMD EPYC).", "r²SCAN relaxation of the glass in the DFT code, 6 runs (101 atoms): 98 to 548 s each on 16 vCPUs (AMD EPYC, Intel Xeon).", "levels of the glass in the DFT code, once with HSE06 and twice with dielectric-dependent PBE0, 6 runs (101 atoms): 215 to 420 s each on 16 vCPUs (AMD EPYC, Intel Xeon).", "melt and quench of the insulator on the channel with PET-MAD, 10 runs (275 atoms): 1,303 to 2,645 s each on 16 vCPUs (AMD EPYC).", "r²SCAN relaxation of the stack in the DFT code, 10 runs (371 atoms): 199 to 334 s each on 16 vCPUs (AMD EPYC, Intel Xeon)."]}